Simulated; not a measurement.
{"formula": "Ca4Rh9Ga5", "space_group": "R-3m", "property": "relaxed structure and formation energy", "method": {"name": "r²SCAN", "program": "dft", "known_error": "On alloys and other crystals with few anions or none in our tests, it missed measured formation enthalpies by 0.05 eV per atom and volumes by 1.5% on average. Its competing phases and elements may have used any of our builds. Put on one zero, their energies agreed within 0.13 meV per atom in nine of ten, but about one magnetic run in fifty ended in another state."}, "notes": ["A learned potential took the relaxation's first steps, and DFT finished it. No distortion of lower symmetry was looked for, except any that an order of spins or orbitals brings, so the crystal may be unstable against one.", "The hull is built from a list of measured and predicted phases of these elements, in the same method. Most of those were relaxed by a learned potential and then loosely by DFT, which in a few left the potential's cell as it was.", "In our tests the cohesive energies of 22 transition metals missed by 0.4 eV per atom on average, and a compound carries its elements' errors in proportion.", "The states at the Fermi level are averaged over about 0.1 eV.", "A label such as Ca1 counts that element's sites, in the structure's order.", "The formation energy is relative to fcc Ca, fcc Rh and α-Ga.", "Our list of phases has no other structure of this formula, so none was compared."], "structure": {"cell": {"a": 5.555, "c": 34.845}, "sites": [["Ca", "6c", 0, 0, 0.3535], ["Ca", "6c", 0, 0, 0.4502], ["Rh", "9d", 0.5, 0, 0.5], ["Rh", "18h", 0.165, 0.835, 0.7234], ["Ga", "3a", 0, 0, 0], ["Ga", "6c", 0, 0, 0.1108], ["Ga", "6c", 0, 0, 0.2219]], "relaxed_in": "r²SCAN", "before_relaxation": {"source": "a guess, made by putting other elements into another crystal's structure, and relaxing or resizing it with learned potentials", "space_group": "R-3m", "cell": {"a": 5.561, "c": 34.836}, "sites": [["Ca", "6c", 0, 0, 0.3535], ["Ca", "6c", 0, 0, 0.45], ["Rh", "9d", 0.5, 0, 0.5], ["Rh", "18h", 0.1648, 0.8352, 0.7232], ["Ga", "3a", 0, 0, 0], ["Ga", "6c", 0, 0, 0.1107], ["Ga", "6c", 0, 0, 0.2218]]}}, "values": {"formation_energy_eV_per_atom": -0.689, "energy_above_hull_meV_per_atom": 0, "cohesive_energy_eV_per_atom": 4.66, "band_gap_eV": 0.0, "states_at_fermi_level_per_eV_per_atom": 0.54, "unenhanced_sommerfeld_coefficient_mJ_per_K2_per_mol_of_atoms": 1.27, "density_g_per_cm3": 7.68, "volume_Å3_per_atom": 17.25, "magnetic_order": "none", "dimensions_of_bonding": 3, "is_polar": false, "nearest_neighbours_Å": {"Rh–Ga": 2.48, "Ca–Rh": 3.05, "Ca–Ga": 3.21}, "neighbours": {"Ca1": "9 Rh (6 at 3.05 and 3 at 3.11 Å), 3 Ga at 3.28 Å and 4 Ca (1 at 3.37 and 3 at 3.50 Å)", "Ca2": "6 Ga at 3.21 Å, 12 Rh (6 at 3.27 and 6 at 3.48 Å) and 2 Ca at 3.37 and 3.47 Å", "Rh1": "4 Ga (2 at 2.50 and 2 at 2.52 Å), 4 Rh at 2.78 Å and 4 Ca at 3.27 Å [icosahedron]", "Rh2": "3 Ga (2 at 2.48 and 1 at 2.55 Å), 4 Rh (2 at 2.75 and 2 at 2.80 Å) and 5 Ca (2 at 3.05, 1 at 3.11 and 2 at 3.48 Å)", "Ga1": "6 Rh at 2.55 Å and 6 Ca at 3.28 Å [icosahedron]", "Ga2 and Ga3": "6 Rh at 2.48 to 2.52 Å, 3 Ga at 3.21 Å and 3 Ca at 3.21 Å"}, "lowest_mixture_of_other_formulas": [{"formula": "Ca5Rh12Ga7", "space_group": "R-3m", "share_of_atoms": 0.667, "formation_energy_eV_per_atom": -0.693, "structure_is_by_analogy": true}, {"formula": "CaRh2Ga", "space_group": "P6_3/mmc", "share_of_atoms": 0.333, "formation_energy_eV_per_atom": -0.677, "structure_is_by_analogy": true}], "energy_above_that_mixture_meV_per_atom": -1}, "notes_on_the_results": {"notes": ["The relaxed crystal is itself among the listed phases, one built by analogy with a form of Gd₄Rh₉Ga₅.", "No lower state came from starting with parallel or opposed spins."]}, "run_times": {"relaxation_and_ground_state": ["The learned potential PET-MAD, first guess at the structure, which DFT may not use (18 atoms): 15 s on 4 vCPUs (AMD EPYC).", "r²SCAN single point, 7 runs (18 atoms): from 9 s (100 k-points, light settings) to 24 s (100 k-points, spin-polarised, light settings) on 4 vCPUs (AMD EPYC), summing to 2.2 min.", "r²SCAN single point, 6 runs: from 13 s (36 atoms, 64 k-points, spin-polarised, light settings) to 19 s (18 atoms, 100 k-points, spin-polarised, light settings) on 16 vCPUs, summing to 1.7 min.", "r²SCAN relaxation (18 atoms, 196 k-points, 4 steps): 17 s on 16 vCPUs (AMD EPYC).", "r²SCAN single point with band energies (18 atoms, 196 k-points, bands at 94 k-points): 25 s on 16 vCPUs (AMD EPYC).", "Together these used 48 vCPU-minutes."]}}